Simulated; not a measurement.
{"material": "amorphous Be₀.₈Ti₀.₂O₁.₂ on 4H-SiC", "family": "amorphous insulators on GaN and silicon carbide", "design": {"channel": "4H-SiC", "host": "Be", "guest": "Ti", "share": 0.2, "nitrogen": 0}, "what": "one cell of amorphous Be₀.₈Ti₀.₂O₁.₂", "formula": "Be48Ti12O72", "method": "Quenched from the melt with the learned potential PET-MAD, which also gave the vibrations, and relaxed with its cell in r²SCAN (our DFT code). The gap with vibrations is from one snapshot, so its difference from the gap at rest is noisy. A gap is at Γ. It passes over one filled level for every 20 anions, and up to as many empty ones that are spread over fewer than ten atoms. The optical permittivity is from r²SCAN in VASP.", "check_against_measurements": {"summary": "Barriers for holes were compared with 18 photoemission values from three groups, mostly of simple oxides on GaN. A change of insulator within one group's values was 0.63 eV off, against 1.03 eV for predicting no change, but among the metal oxides alone it was hardly better than predicting no change. Barriers for electrons failed the same check (1.6 eV off, no better than no change), and oxynitrides, the interface's own dipole and the other properties are unchecked.", "properties": {"barrier for holes": {"bar": "missed, with an error in a change of 0.63 eV, where 0.5 was allowed and predicting no change gives 1.03", "least_change_taken_as_resolved": "0.65 eV"}}, "failed": {"barrier for electrons": "an error in a change of 1.63 eV, against a bar of 0.50 and 1.60 for predicting no change"}}, "known_limit": "Against 12 measured cases on GaN and SiC, ten of this method's conduction edges were within about 0.8 eV, as often high as low. MgO's was about 3 eV too low, and that of an oxide of Al and Ti 1.5 eV too high. So a change in the barrier for electrons between insulators was no better than predicting none.", "caveats": ["By our own rule, a cell is partly crystallised if its cations' strongest Bragg peak is over half a perfect crystal's. Glassy ones have 0.15 to 0.4 of it, and some lie between.", "The hybrid's gaps of these glasses can miss those of real films by about 2 eV either way. Silica's is 9.9 eV against a measured 8.9 (Afanas'ev and Stesmans, 2000), and MgO's barriers on GaN are 2.3 eV for holes and 0.1 for electrons, against a measured 1.2 and 2.8 (Supardan and colleagues, 2019)."], "quench_ps": 14.7, "partly_crystallised": false, "density_g_cm3": 2.745, "optical_permittivity_zz": 3.26, "gap_ev": {"r2scan": 3.61, "hse06": 4.965, "dielectric_dependent_pbe0": 6.345, "dielectric_dependent_pbe0_with_vibrations": 5.831}, "cations": {"Be": {"anions_around": 3.521, "median_bond_angstrom": 1.599}, "Ti": {"anions_around": 5.167, "median_bond_angstrom": 1.893}}, "largest_force_left_ev_angstrom": 0.031, "structure_from_learned_potential": {"lattice_angstrom": [[10.945, 0.0, 0.0], [0.0, 10.945, 0.0], [0.0, 0.0, 10.945]], "sites_fractional": [["Be", 0.07, 0.3852, 0.1544], ["Be", 0.634, 0.3193, 0.2922], ["Be", 0.9092, 0.4517, 0.3277], ["O", 0.0801, 0.6592, 0.087], ["O", 0.1353, 0.1601, 0.4146], ["Be", 0.7727, 0.5003, 0.916], ["Be", 0.9745, 0.7568, 0.6669], ["Be", 0.9013, 0.5224, 0.7234], ["Be", 0.6052, 0.9993, 0.6173], ["O", 0.9384, 0.0924, 0.6757], ["O", 0.3018, 0.8878, 0.7558], ["Be", 0.3628, 0.1133, 0.5591], ["O", 0.8235, 0.2752, 0.5906], ["O", 0.4614, 0.2783, 0.7505], ["O", 0.6655, 0.4473, 0.5564], ["O", 0.9436, 0.3333, 0.3962], ["O", 0.3588, 0.0454, 0.4258], ["O", 0.2196, 0.6773, 0.4858], ["Be", 0.5777, 0.4876, 0.4543], ["Ti", 0.6747, 0.2233, 0.0715], ["Be", 0.7467, 0.9773, 0.9552], ["O", 0.2384, 0.6208, 0.8872], ["Be", 0.7105, 0.3193, 0.5227], ["O", 0.7945, 0.6817, 0.1763], ["O", 0.4652, 0.0545, 0.6598], ["Be", 0.4595, 0.3389, 0.8832], ["Ti", 0.2057, 0.64, 0.2343], ["O", 0.1047, 0.7628, 0.2995], ["O", 0.5185, 0.8786, 0.0715], ["Ti", 0.1825, 0.2503, 0.9429], ["O", 0.8716, 0.6621, 0.721], ["Ti", 0.391, 0.6176, 0.8254], ["O", 0.588, 0.2676, 0.9282], ["Be", 0.2692, 0.4215, 0.2966], ["Ti", 0.9298, 0.6015, 0.1103], ["Ti", 0.5585, 0.153, 0.7963], ["Be", 0.6985, 0.1137, 0.4163], ["Be", 0.4019, 0.9828, 0.7707], ["O", 0.0802, 0.2965, 0.6054], ["O", 0.1668, 0.8463, 0.9562], ["Be", 0.15, 0.6029, 0.7648], ["Be", 0.0229, 0.4628, 0.9205], ["O", 0.8621, 0.0374, 0.904], ["O", 0.4704, 0.5608, 0.5114], ["Be", 0.2665, 0.0443, 0.1197], ["Be", 0.5137, 0.8195, 0.1979], ["O", 0.219, 0.5031, 0.6634], ["O", 0.1872, 0.0914, 0.014], ["O", 0.167, 0.8941, 0.486], ["Be", 0.4849, 0.5378, 0.246], ["Be", 0.8167, 0.156, 0.6546], ["Be", 0.9366, 0.9893, 0.7835], ["O", 0.7761, 0.4626, 0.7823], ["Be", 0.9423, 0.3415, 0.5425], ["Ti", 0.5393, 0.7151, 0.5795], ["Be", 0.1973, 0.2783, 0.4981], ["O", 0.6755, 0.542, 0.0136], ["Be", 0.1945, 0.7177, 0.0042], ["O", 0.4677, 0.8936, 0.3016], ["O", 0.0138, 0.2464, 0.1845], ["Be", 0.9384, 0.6011, 0.5013], ["O", 0.4237, 0.8437, 0.5334], ["O", 0.0295, 0.2125, 0.8668], ["Be", 0.5055, 0.0165, 0.0422], ["O", 0.5817, 0.4583, 0.3169], ["O", 0.0403, 0.4966, 0.7878], ["Be", 0.6829, 0.5058, 0.6843], ["O", 0.8071, 0.8451, 0.3534], ["O", 0.0853, 0.9862, 0.8105], ["Be", 0.8794, 0.3066, 0.1409], ["Be", 0.0996, 0.7673, 0.4471], ["O", 0.4025, 0.0815, 0.1418], ["Be", 0.335, 0.2743, 0.6923], ["Be", 0.8199, 0.7056, 0.3211], ["O", 0.2278, 0.4084, 0.4351], ["O", 0.4483, 0.5033, 0.0934], ["O", 0.3768, 0.6777, 0.6749], ["Ti", 0.3003, 0.5372, 0.5163], ["O", 0.2174, 0.0696, 0.6141], ["O", 0.6479, 0.244, 0.4204], ["O", 0.3294, 0.2528, 0.558], ["O", 0.7576, 0.2942, 0.2105], ["Be", 0.5401, 0.5272, 0.979], ["O", 0.3473, 0.5571, 0.303], ["O", 0.4801, 0.4792, 0.8574], ["O", 0.6305, 0.6402, 0.7082], ["O", 0.6603, 0.0583, 0.0408], ["O", 0.3259, 0.3198, 0.2099], ["O", 0.2341, 0.9617, 0.2246], ["Be", 0.1327, 0.9796, 0.9449], ["Be", 0.4187, 0.2144, 0.1911], ["O", 0.8789, 0.5836, 0.373], ["O", 0.9857, 0.7298, 0.5244], ["Be", 0.5716, 0.807, 0.9671], ["Be", 0.4305, 0.6533, 0.086], ["Be", 0.6888, 0.8615, 0.4269], ["O", 0.4885, 0.689, 0.9479], ["O", 0.6363, 0.7328, 0.4516], ["O", 0.9297, 0.4487, 0.1821], ["Be", 0.4696, 0.9428, 0.434], ["Be", 0.0863, 0.4358, 0.6579], ["O", 0.4733, 0.0336, 0.8873], ["O", 0.6232, 0.9904, 0.4659], ["O", 0.8374, 0.2611, 0.0087], ["O", 0.6997, 0.8422, 0.9124], ["O", 0.6289, 0.8616, 0.6633], ["Ti", 0.749, 0.7808, 0.7538], ["O", 0.0049, 0.9915, 0.283], ["Ti", 0.9901, 0.1718, 0.3323], ["Ti", 0.2701, 0.816, 0.5994], ["O", 0.8843, 0.872, 0.7202], ["Be", 0.1146, 0.9057, 0.2679], ["Be", 0.8806, 0.9622, 0.3375], ["O", 0.1195, 0.7452, 0.7208], ["O", 0.2332, 0.2388, 0.7843], ["Be", 0.6718, 0.6274, 0.1304], ["O", 0.9042, 0.535, 0.9644], ["O", 0.9577, 0.4856, 0.5849], ["Be", 0.9085, 0.1701, 0.9279], ["O", 0.2999, 0.7024, 0.1106], ["Be", 0.2044, 0.0362, 0.4706], ["Be", 0.3623, 0.9886, 0.2825], ["Be", 0.3661, 0.3874, 0.0917], ["O", 0.1514, 0.4793, 0.2282], ["O", 0.5508, 0.2534, 0.1849], ["Be", 0.1655, 0.8552, 0.8096], ["O", 0.6871, 0.1029, 0.6955], ["O", 0.1024, 0.3892, 0.0107], ["O", 0.3462, 0.3151, 0.9733], ["O", 0.5447, 0.6758, 0.1852], ["O", 0.8329, 0.089, 0.3797], ["Ti", 0.0967, 0.1437, 0.7051]]}, "structure_after_r2scan": {"lattice_angstrom": [[10.79, 0.093, 0.273], [0.093, 10.939, -0.008], [0.273, -0.008, 11.073]], "sites_fractional": [["Be", 0.0646, 0.383, 0.1542], ["Be", 0.6299, 0.3152, 0.2937], ["Be", 0.9127, 0.4536, 0.3308], ["O", 0.067, 0.6623, 0.0963], ["O", 0.138, 0.1605, 0.4176], ["Be", 0.7734, 0.5001, 0.916], ["Be", 0.9796, 0.7574, 0.6702], ["Be", 0.9044, 0.5249, 0.7267], ["Be", 0.6052, 0.9984, 0.6122], ["O", 0.9418, 0.098, 0.68], ["O", 0.3021, 0.8899, 0.7549], ["Be", 0.3648, 0.1159, 0.5583], ["O", 0.8219, 0.2768, 0.5901], ["O", 0.4666, 0.2807, 0.7475], ["O", 0.6672, 0.4514, 0.5522], ["O", 0.9477, 0.3356, 0.3985], ["O", 0.3615, 0.0475, 0.4247], ["O", 0.2279, 0.6821, 0.4965], ["Be", 0.5823, 0.4903, 0.4492], ["Ti", 0.6715, 0.2195, 0.0725], ["Be", 0.7424, 0.9754, 0.9544], ["O", 0.2329, 0.6183, 0.8856], ["Be", 0.7095, 0.3199, 0.522], ["O", 0.7781, 0.672, 0.1887], ["O", 0.4654, 0.0552, 0.6572], ["Be", 0.4651, 0.3384, 0.88], ["Ti", 0.1941, 0.6372, 0.2293], ["O", 0.1142, 0.7647, 0.3096], ["O", 0.5087, 0.8764, 0.068], ["Ti", 0.1852, 0.2491, 0.9436], ["O", 0.8787, 0.6655, 0.7338], ["Ti", 0.3927, 0.6162, 0.8273], ["O", 0.5896, 0.2597, 0.9246], ["Be", 0.2553, 0.4198, 0.2952], ["Ti", 0.9162, 0.5963, 0.1157], ["Ti", 0.5599, 0.1511, 0.793], ["Be", 0.6992, 0.1164, 0.4183], ["Be", 0.4026, 0.9832, 0.7685], ["O", 0.0814, 0.298, 0.6084], ["O", 0.1587, 0.844, 0.9555], ["Be", 0.1523, 0.6024, 0.7632], ["Be", 0.0245, 0.4623, 0.9209], ["O", 0.8575, 0.0392, 0.903], ["O", 0.4714, 0.5676, 0.5036], ["Be", 0.2678, 0.0428, 0.1185], ["Be", 0.5102, 0.819, 0.1938], ["O", 0.2251, 0.5046, 0.6589], ["O", 0.1902, 0.0877, 0.0131], ["O", 0.1699, 0.8969, 0.4931], ["Be", 0.4768, 0.5349, 0.2458], ["Be", 0.8188, 0.1558, 0.6501], ["Be", 0.9373, 0.9919, 0.7829], ["O", 0.7767, 0.4648, 0.782], ["Be", 0.9439, 0.3446, 0.5443], ["Ti", 0.5496, 0.7159, 0.5757], ["Be", 0.1994, 0.2785, 0.5001], ["O", 0.6728, 0.5387, 0.0162], ["Be", 0.1845, 0.7157, 0.004], ["O", 0.4793, 0.8998, 0.2984], ["O", 0.0151, 0.2436, 0.1841], ["Be", 0.9409, 0.6024, 0.5017], ["O", 0.4313, 0.8423, 0.5277], ["O", 0.0309, 0.2126, 0.8721], ["Be", 0.5035, 0.0157, 0.0413], ["O", 0.5813, 0.4597, 0.3127], ["O", 0.0426, 0.4945, 0.7878], ["Be", 0.6881, 0.5051, 0.6807], ["O", 0.8145, 0.8489, 0.348], ["O", 0.0851, 0.9875, 0.8131], ["Be", 0.8769, 0.2982, 0.1445], ["Be", 0.106, 0.7692, 0.4551], ["O", 0.4028, 0.0857, 0.1383], ["Be", 0.3412, 0.2792, 0.6896], ["Be", 0.7955, 0.7025, 0.3389], ["O", 0.2219, 0.4066, 0.4341], ["O", 0.4419, 0.5011, 0.0912], ["O", 0.3935, 0.6851, 0.6838], ["Ti", 0.3022, 0.5343, 0.506], ["O", 0.2214, 0.0736, 0.6147], ["O", 0.6437, 0.246, 0.4248], ["O", 0.3349, 0.2573, 0.5569], ["O", 0.7545, 0.2722, 0.2141], ["Be", 0.5392, 0.5255, 0.9773], ["O", 0.3354, 0.5551, 0.3019], ["O", 0.488, 0.4779, 0.8561], ["O", 0.6406, 0.6426, 0.6986], ["O", 0.6538, 0.0549, 0.0427], ["O", 0.3135, 0.3195, 0.2051], ["O", 0.2432, 0.9585, 0.2245], ["Be", 0.1312, 0.9797, 0.9455], ["Be", 0.4125, 0.2171, 0.1888], ["O", 0.8811, 0.5847, 0.3776], ["O", 0.9884, 0.7286, 0.5297], ["Be", 0.5652, 0.806, 0.9628], ["Be", 0.4243, 0.6513, 0.085], ["Be", 0.6933, 0.8654, 0.4215], ["O", 0.4869, 0.6863, 0.9472], ["O", 0.6567, 0.7263, 0.4404], ["O", 0.9173, 0.4424, 0.1851], ["Be", 0.4745, 0.946, 0.4307], ["Be", 0.0901, 0.4368, 0.6574], ["O", 0.4732, 0.031, 0.8826], ["O", 0.6236, 0.9919, 0.4627], ["O", 0.8354, 0.2627, 0.011], ["O", 0.6951, 0.8447, 0.906], ["O", 0.6311, 0.8602, 0.6542], ["Ti", 0.752, 0.7848, 0.7492], ["O", 0.0131, 0.9945, 0.283], ["Ti", 0.9946, 0.1726, 0.335], ["Ti", 0.2744, 0.8185, 0.6004], ["O", 0.8876, 0.877, 0.7162], ["Be", 0.1223, 0.9052, 0.2711], ["Be", 0.8873, 0.9647, 0.3402], ["O", 0.1228, 0.7457, 0.7217], ["O", 0.2365, 0.2418, 0.7838], ["Be", 0.6613, 0.6191, 0.1352], ["O", 0.9027, 0.5325, 0.9676], ["O", 0.96, 0.4885, 0.5873], ["Be", 0.9057, 0.1697, 0.9284], ["O", 0.2899, 0.6988, 0.1047], ["Be", 0.2069, 0.0388, 0.4741], ["Be", 0.3682, 0.9916, 0.2818], ["Be", 0.3594, 0.3868, 0.0882], ["O", 0.136, 0.4773, 0.233], ["O", 0.5444, 0.2598, 0.1863], ["Be", 0.164, 0.8544, 0.8107], ["O", 0.6895, 0.0972, 0.6877], ["O", 0.1026, 0.3905, 0.0114], ["O", 0.3471, 0.3142, 0.9707], ["O", 0.531, 0.6739, 0.1836], ["O", 0.8393, 0.0911, 0.3908], ["Ti", 0.099, 0.1481, 0.7108]]}, "run_times": ["r²SCAN and HSE06 on the channel's crystal in our DFT code (8 atoms): 8 s on 16 vCPUs (Intel Xeon).", "melt, quench and vibrations of the glass with PET-MAD, 6 runs (132 atoms): 2,782 to 10,249 s each on 4 vCPUs (AMD EPYC).", "r²SCAN relaxation of the glass in our DFT code, 6 runs (132 atoms): 163 to 365 s each on 16 vCPUs (AMD EPYC, Intel Xeon).", "levels of the glass in our DFT code, once with HSE06 and twice with dielectric-dependent PBE0, 6 runs (132 atoms): 193 to 381 s each on 16 vCPUs (AMD EPYC).", "melt and quench of the insulator on the channel with PET-MAD, 10 runs (301 atoms): 972 to 2,276 s each on 16 vCPUs (AMD EPYC).", "r²SCAN relaxation of the stack in our DFT code, 10 runs (397 atoms): 148 to 316 s each on 16 vCPUs (AMD EPYC, Intel Xeon)."]}